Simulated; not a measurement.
{"formula": "Ni8Ga2B", "space_group": "Immm", "property": "relaxed structure and formation energy", "method": {"name": "r²SCAN", "program": "dft", "known_error": "On magnetic metals in our tests, it missed measured formation enthalpies by 0.08 eV per atom and volumes by 2% on average. Its competing phases and elements may have used any of our builds. Put on one zero, their energies agreed within 0.13 meV per atom in nine of ten, but about one magnetic run in fifty ended in another state."}, "notes": ["A learned potential took the relaxation's first steps, and DFT finished it. No distortion of lower symmetry was looked for, except any that an order of spins or orbitals brings, so the crystal may be unstable against one.", "The hull is built from a list of measured and predicted phases of these elements, in the same method. Most of those were relaxed by a learned potential and then loosely by DFT, which in a few left the potential's cell as it was.", "In our tests the cohesive energies of 22 transition metals missed by 0.4 eV per atom on average, and a compound carries its elements' errors in proportion.", "The states at the Fermi level are averaged over about 0.1 eV.", "A label such as Ni1 counts that element's sites, in the structure's order.", "Our list of phases has no other structure of this formula, so none was compared."], "caution": "Some of these results are doubtful; see the notes after them.", "structure": {"cell": {"a": 3.986, "b": 5.035, "c": 11.717}, "sites": [["Ni", "4g", 0, 0.2457, 0], ["Ni", "4i", 0, 0, 0.1833], ["Ni", "8l", 0, 0.248, 0.3736], ["Ga", "4j", 0.5, 0, 0.3138], ["B", "2b", 0, 0.5, 0.5]], "relaxed_in": "r²SCAN", "before_relaxation": {"source": "a calculated one from the Alexandria database", "space_group": "Immm", "cell": {"a": 4.038, "b": 5.11, "c": 11.781}, "sites": [["Ni", "4g", 0, 0.2462, 0], ["Ni", "4i", 0, 0, 0.1829], ["Ni", "8l", 0, 0.2466, 0.3745], ["Ga", "4j", 0.5, 0, 0.313], ["B", "2b", 0, 0.5, 0.5]]}}, "values": {"formation_energy_eV_per_atom": -0.19, "energy_above_hull_meV_per_atom": 103, "cohesive_energy_eV_per_atom": 4.65, "band_gap_eV": 0.0, "states_at_fermi_level_per_eV_per_atom": 0.59, "unenhanced_sommerfeld_coefficient_mJ_per_K2_per_mol_of_atoms": 1.39, "density_g_per_cm3": 8.75, "volume_Å3_per_atom": 10.69, "magnetic_order": "antiferromagnetic", "kind_of_order_is_decided_in_this_method": true, "net_moment_μB_per_formula_unit": 0.0, "dimensions_of_bonding": 3, "is_polar": false, "nearest_neighbours_Å": {"Ni–B": 1.95, "Ni–Ga": 2.45, "Ni–Ni": 2.45}, "neighbours": {"Ni1": "2 B at 2.35 Å, 8 Ni (1 at 2.47, 6 at 2.48 and 1 at 2.56 Å) and 2 Ga at 2.53 Å", "Ni2": "8 Ni (4 at 2.45, 2 at 2.48 and 2 at 2.56 Å) and 4 Ga (2 at 2.51 and 2 at 2.52 Å)", "Ni3": "1 B at 1.95 Å, 3 Ga (2 at 2.45 and 1 at 2.54 Å) and 7 Ni at 2.45 to 2.56 Å", "Ga": "12 Ni at 2.45 to 2.54 Å [anticuboctahedron]", "B": "8 Ni (4 at 1.95 and 4 at 2.35 Å) [distorted BNi₈ cube]"}, "shortest_distances_of_other_pairs_Å": {"Ga–Ga": 3.54}, "lowest_mixture_of_other_formulas": [{"formula": "Ni3Ga", "space_group": "Pm-3m", "share_of_atoms": 0.561, "formation_energy_eV_per_atom": -0.278, "structure_is_from": "the Materials Project"}, {"formula": "Ni20Ga3B6", "space_group": "Fm-3m", "share_of_atoms": 0.33, "formation_energy_eV_per_atom": -0.319, "structure_is_from": "the Materials Project"}, {"formula": "Ni21Ga2B6", "space_group": "Fm-3m", "share_of_atoms": 0.11, "formation_energy_eV_per_atom": -0.289, "structure_is_from": "the Materials Project"}], "energy_above_that_mixture_meV_per_atom": 103}, "notes_on_the_results": {"notes": ["The formation energy is relative to ferromagnetic fcc Ni, α-Ga and α-rhombohedral B.", "DFT often gives a metal weak moments that the real one lacks, so this one's may not be real."]}, "run_times": {"relaxation_and_ground_state": ["The learned potential PET-OMat, first guess at the structure, which DFT may not use (11 atoms): 12 s on 4 vCPUs (Intel Xeon).", "r²SCAN single point, 7 runs (11 atoms): from 7 s (320 k-points, light settings) to 57 s (320 k-points, spin-polarised, light settings) on 4 vCPUs, summing to 3.4 min.", "r²SCAN single point, 18 runs (spin-polarised): from 7 s (11 atoms, 432 k-points, light settings) to 52 s (22 atoms, 200 k-points, light settings) on 16 vCPUs, summing to 7.0 min.", "r²SCAN relaxation, 2 runs (spin-polarised): 14 s (11 atoms, 320 k-points, 6 steps) and 76 s (22 atoms, 480 k-points, 5 steps) on 16 vCPUs (Intel Xeon).", "r²SCAN single point with band energies (22 atoms, 480 k-points, bands at 183 k-points, spin-polarised): 2.4 min on 16 vCPUs (Intel Xeon).", "Together these used 3.1 vCPU-hours."]}}